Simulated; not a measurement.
{"formula": "ThAsS", "space_group": "P4/nmm", "property": "relaxed structure and formation energy", "method": {"name": "r²SCAN", "program": "our DFT code", "known_error": "On compounds other than oxides and halides in our tests, it missed measured formation enthalpies by 0.06 eV per atom and volumes by 1.6% on average. Its competing phases and elements may have used one too. Put on one zero, their energies agreed within 0.13 meV per atom in nine of ten, but about one magnetic run in fifty ended in another state."}, "notes": ["A learned potential took the relaxation's first steps, and DFT finished it. No distortion of lower symmetry was looked for, except any that an order of spins or orbitals brings, so the crystal may be unstable against one.", "The values with spin–orbit coupling rest on a further run, with no atom moved. All the others leave it out. In our tests on ThN and ThTe, the coupling raised the formation energy by 0.01 eV per atom in our DFT code, but by 0.06 and 0.03 in VASP.", "The hull is built from a list of measured and predicted phases of these elements, in the same method. Most of those were relaxed by a learned potential and then loosely by DFT, which in a few left the potential's cell as it was.", "In our tests the cohesive energies of Th to Cm missed by up to 1 eV per atom.", "The states at the Fermi level are averaged over about 0.1 eV.", "The formation energy is relative to fcc Th, black As (not its usual form) and orthorhombic S₈.", "Our list of phases has no other structure of this formula, so none was compared.", "Thorium has no stable isotope, so this crystal is radioactive."], "structure": {"origin_choice": 2, "cell": {"a": 4.027, "c": 8.35}, "sites": [["Th", "2c", 0.25, 0.25, 0.2787], ["As", "2a", 0.75, 0.25, 0], ["S", "2c", 0.25, 0.25, 0.6321]], "relaxed_in": "r²SCAN", "before_relaxation": {"source": "a calculated one from the Materials Project", "space_group": "P4/nmm", "origin_choice": 2, "cell": {"a": 4.027, "c": 8.346}, "sites": [["Th", "2c", 0.25, 0.25, 0.279], ["As", "2a", 0.75, 0.25, 0], ["S", "2c", 0.25, 0.25, 0.6325]]}}, "values": {"formation_energy_eV_per_atom": -1.76, "energy_above_hull_meV_per_atom": 29, "cohesive_energy_eV_per_atom": 5.68, "band_gap_eV": 0.0, "states_at_fermi_level_per_eV_per_atom": 0.34, "unenhanced_sommerfeld_coefficient_mJ_per_K2_per_mol_of_atoms": 0.8, "density_g_per_cm3": 8.31, "volume_Å3_per_atom": 22.57, "magnetic_order": "none", "formation_energy_with_spin_orbit_eV_per_atom": -1.754, "band_gap_with_spin_orbit_eV": 0.0, "states_at_fermi_level_with_spin_orbit_per_eV_per_atom": 0.34, "dimensions_of_bonding": 3, "is_polar": false, "nearest_neighbours_Å": {"As–As": 2.85, "Th–S": 2.94}, "neighbours": {"Th": "5 S (4 at 2.94 and 1 at 2.95 Å) and 4 As at 3.08 Å", "As": "4 As at 2.85 Å and 4 Th at 3.08 Å", "S": "5 Th (4 at 2.94 and 1 at 2.95 Å)"}, "lowest_mixture_of_other_formulas": [{"formula": "Th2As3S", "space_group": "P4mm", "share_of_atoms": 0.667, "formation_energy_eV_per_atom": -1.526, "structure_is_by_analogy": true}, {"formula": "ThS2", "space_group": "Fm-3m", "share_of_atoms": 0.333, "formation_energy_eV_per_atom": -2.315, "structure_is_from": "Alexandria"}], "energy_above_that_mixture_meV_per_atom": 29}, "notes_on_the_results": {"notes": ["Through its 4 As and 5 S, Th shares faces with 4 Th, edges with 8 Th, and corners with 4 Th.", "The ThS₂ in the mixture lies 13 meV per atom below a measured form, which is in space group Pnma (COD 7222862).", "The relaxed crystal is itself among the listed phases, one from the Materials Project, and the Materials Project or the COD lists a sample in its space group.", "No lower state came from starting with parallel spins."]}, "run_times": {"relaxation_and_ground_state": ["Our DFT code, r²SCAN single point, 5 runs (6 atoms): from 8 s (216 k-points, light settings) to 13 s (216 k-points, spin-polarised, light settings) on 4 vCPUs (AMD EPYC), summing to 55 s.", "Our DFT code, r²SCAN relaxation (6 atoms, 294 k-points, 5 steps): 14 s on 4 vCPUs (AMD EPYC).", "Our DFT code, r²SCAN relaxation (6 atoms, 648 k-points, 5 steps): 8 s on 16 vCPUs (AMD EPYC).", "Our DFT code, r²SCAN single point with band energies (6 atoms, 384 k-points, bands at 160 k-points): 16 s on 4 vCPUs (AMD EPYC).", "Our DFT code, r²SCAN single point with density of states (6 atoms, 128 k-points, 1,024-point k-mesh for the density of states): 12 s on 4 vCPUs (AMD EPYC).", "Our DFT code, r²SCAN+SOC single point with density of states (6 atoms, 128 k-points, 1,024-point k-mesh for the density of states): 11 s on 16 vCPUs (AMD EPYC).", "Together these used 12 vCPU-minutes."]}}